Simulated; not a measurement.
{"formula": "BaAg2SiTe3S", "space_group": "Cm", "property": "second-order optical susceptibility", "method": {"name": "r²SCAN perturbation theory to third order, for the electrons at low frequency with the ions held, on the structure from r²SCAN+rVV10", "program": "The DFT code, with our own scripts for the figures over directions", "known_error": "In our tests on CdTe, ZnGeP₂, GaAs and ZnO, whose gaps in r²SCAN are under 1.5 eV, the largest entries were 1.2, 1.2, 1.35 and 3.2 times those measured with infrared light (ZnO's by Zu et al., arXiv:2304.14532), and a smaller entry was far rougher."}, "notes": ["The response has local fields but no excitons, and keeps r²SCAN's own gap, which is about 0.9 eV on its k-mesh, though a mesh can miss the band edges.", "d is half of χ⁽²⁾, in Voigt's notation with x along a, y along b and z normal to both. Symmetry, and Kleinman's at low frequency, gives the entries that aren't listed, and all change sign in the inverted crystal.", "A powder's d is Kurtz and Perry's root mean square over orientations, which ignores phase matching. The largest d is a size, without its sign.", "The values leave out spin–orbit coupling.", "The remaining notes are on the crystal's structure and ground state.", "r²SCAN+rVV10 puts Cu's and Ag's filled d levels too high, so such a compound's gap is typically 0.6 to 1.1 eV too narrow, and can close."], "caution": "Some of these results are doubtful; see the notes after them.", "values": {"powder_d_pm_per_V": 25.3, "largest_d_with_pump_and_harmonic_polarised_alike_pm_per_V": 57.0, "light_polarised_for_that_d": "at θ = 40° from z and φ = 0° from x", "d_pm_per_V": {"d13": -33.9, "d31": -14.2, "d12": 10.3, "d11": -7.67, "d33": -6.95, "d32": -4.25}, "refractive_indices_for_light_polarised": {"at θ = 75° from z and φ = 180° from x": 2.56, "at θ = 15° from z and φ = 0° from x": 2.817, "along b": 2.853}, "miller_ratio_pm_per_V": 0.09}, "structure": {"cell": {"a": 8.87, "b": 10.448, "c": 6.552, "beta": 129.08}, "sites": [["Ag", "4b", 0, 0.24, 0], ["Ba", "2a", 0.4491, 0, 0.4528], ["Si", "2a", -0.0065, 0, 0.5405], ["Te", "2a", 0.6488, 0, 0.1205], ["Te", "4b", 0.1441, 0.1975, 0.5181], ["S", "2a", 0.0182, 0, 0.8829]], "relaxed_in": "r²SCAN+rVV10", "starting_structure": "a calculated one from the Open Quantum Materials Database"}, "ground_state": {"method": "r²SCAN+rVV10", "program": "dft", "energy_above_hull_meV_per_atom": 59, "magnetic_order": "none"}, "notes_on_the_results": {"notes": ["Miller's ratio is the powder's d over the cube of the mean linear susceptibility. The run bounds its own numerical error at 0.11 pm/V in an entry of d.", "A polar vibration, at 9 cm⁻¹, is too near zero to tell whether the crystal would distort."]}, "run_times": {"this_property": ["r²SCAN DFPT Raman tensors and χ⁽²⁾ with their ground state (8 atoms, 4×4×4 k-mesh, 7×7×7 k-mesh for the density and further k-points of its own for the field's response): 22 min on 16 vCPUs (Intel Xeon)."]}}